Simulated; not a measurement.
{"formula": "Ce2Zr2O7", "space_group": "Fd-3m", "property": "a calculation that gave no result", "of": {"calculation": "a slab", "settings": {"faces": 3, "most_electrons": 3000, "hybrid_electrons": 1650, "states": true, "thickness": 12, "hybrid": true}, "face": "(1 1 0)", "cut": "2 of 2"}, "method": {"name": "a slab, for the crystal as relaxed in r²SCAN+U (U = 1 eV on Ce)", "program": "dft"}, "notes": ["The remaining notes are on the crystal's structure and ground state.", "In our tests on UO₂, CeO₂ and CeF₃, the gap in r²SCAN+U was about 1 to 3 eV too narrow (against the measured gaps in Chen and Kaltsoyannis, J. Phys. Chem. C 126, 11426, 2022; Lukens et al., Chemical Science, 2023; and Itoh et al., Journal of Luminescence, 2009).", "r²SCAN+U can choose the wrong magnetic order, or give one to a crystal that really has none."], "caution": "The crystal's structure or ground state is in some doubt; see the notes after the results.", "structure": {"origin_choice": 2, "cell": {"a": 10.756}, "sites": [["Ce", "16c", 0, 0, 0], ["Zr", "16d", 0.5, 0.5, 0.5], ["O", "8a", 0.125, 0.125, 0.125], ["O", "48f", 0.4171, 0.125, 0.125]], "relaxed_in": "r²SCAN+U (U = 1 eV on Ce)", "starting_structure": "a calculated one from the Materials Project"}, "ground_state": {"method": "r²SCAN+U", "program": "dft", "energy_above_hull_meV_per_atom": 0, "magnetic_order": "ferromagnetic", "kind_of_order_is_decided_in_this_method": false}, "notes_on_the_results": {"notes": ["The slab of (1 1 0) gave no values. A run needed more time or memory than it was given.", "The remaining notes are on the crystal's structure and ground state.", "The magnetic order is undecided, since the lowest states are too close to rank with confidence.", "An order of the f orbitals shifts atoms by up to 0.01 Å, which is averaged out in the structure that is given."]}, "run_times": {"this_calculation": ["The learned potential PET-OMat, first guess at the structure, which DFT may not use (22 atoms): 7 s on 4 vCPUs (AMD EPYC).", "The learned potential PET-OMat, screening and relaxations of candidate slabs, 5 runs: from 7 s (at most 96 atoms) to 5.2 min (at most 200 atoms, 4 faces) on 16 vCPUs, summing to 12 min.", "r²SCAN+U single point, with its SCF unconverged, 2 runs (66 atoms, 9 k-points, spin-polarised, cell with vacuum): 3.9 to 4.9 h each on 16 vCPUs.", "r²SCAN+U single point, with its SCF unconverged, 6 runs (spin-polarised, cell with vacuum): from 13 min (110 atoms, 6 k-points) to 3.0 h (66 atoms, 64 k-points) on 32 vCPUs, summing to 6.7 h.", "r²SCAN+U single point (66 atoms, 9 k-points, spin-polarised, cell with vacuum): 52 min on 32 vCPUs (Intel Xeon).", "r²SCAN+U single point (22 atoms, 36 k-points, spin-polarised): 93 s on 4 vCPUs (AMD EPYC).", "r²SCAN+U single point, out of memory, 3 runs (spin-polarised, cell with vacuum): from 2 s (66 atoms, 64 k-points) to 15 s (176 atoms, 6 k-points) on 32 vCPUs, summing to 29 s.", "r²SCAN+U single point, out of memory, 2 runs (110 atoms, 6 k-points, spin-polarised, cell with vacuum): 2 s each on 16 vCPUs (AMD EPYC).", "r²SCAN+U single point with band energies (22 atoms, 3×3×3 k-mesh, bands at 1 k-point, spin-polarised): 37 s on 4 vCPUs (AMD EPYC).", "HSE06 single point with band energies (22 atoms, 3×3×3 k-mesh, bands at 2 k-points, spin-polarised): 49 min on 16 vCPUs (AMD EPYC).", "Together these used 399 vCPU-hours."]}}